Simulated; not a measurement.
{"formula": "Cs2HfI2Br4", "space_group": "I4/mmm", "property": "spin–orbit splittings at the band edges", "method": {"name": "r²SCAN with spin–orbit coupling", "program": "dft", "known_error": "In our tests on 11 semiconductors with no atom heavier than tellurium, r²SCAN's split-off energies were typically 5% under the measured ones (in Carrier and Wei, arXiv:cond-mat/0403409), while its gaps are usually too narrow, and its spin splittings have had only one test against measurement (Sakano et al., arXiv:1205.3005)."}, "notes": ["The bands, and so the gap, were made self-consistent with spin–orbit coupling, with no atom moved.", "The crystal has an inversion, which with time reversal keeps every level twofold, so no band's spins are split.", "The remaining notes are on the crystal's structure and ground state.", "The gap of a halide in r²SCAN+rVV10 is typically 25 to 35% too narrow, by our tests.", "With spin–orbit coupling a gap in r²SCAN+rVV10 is usually too narrow, so it needn't be nearer the real one than the gap without."], "structure": {"cell": {"a": 7.854, "c": 11.019}, "sites": [["Cs", "4d", 0, 0.5, 0.25], ["Hf", "2a", 0, 0, 0], ["I", "4e", 0, 0, 0.2591], ["Br", "8h", 0.2347, 0.2347, 0]], "relaxed_in": "r²SCAN+rVV10", "starting_structure": "a calculated one from the Alexandria database"}, "values": {"r²SCAN_gap_without_the_coupling_eV": 2.94, "r²SCAN_gap_with_the_coupling_eV": 2.67, "valence_top_at": "Γ", "conduction_bottom_at": "Γ", "valence_spin_splitting_meV": 0, "valence_spin_splitting_coefficient_α_eV_Å": 0, "conduction_spin_splitting_meV": 0, "conduction_spin_splitting_coefficient_α_eV_Å": 0}, "ground_state": {"method": "r²SCAN+rVV10", "program": "dft", "energy_above_hull_meV_per_atom": 7, "magnetic_order": "none"}, "notes_on_the_results": {"notes": ["Without the coupling, neither edge is a threefold level that lies clear of the other bands, so no split-off energy is given."]}, "run_times": {"this_property": ["r²SCAN single point, 2 runs (9 atoms): 10 s (3×3×3 k-mesh) and 10 s (5×5×5 k-mesh) on 4 vCPUs (Intel Xeon).", "r²SCAN single point with band energies, 2 runs (9 atoms, 3×3×3 k-mesh): 15 s (bands at 16 k-points) and 21 s (bands at 38 k-points) on 4 vCPUs (Intel Xeon).", "r²SCAN+SOC single point with band energies (9 atoms, 3×3×3 k-mesh, with a search for the band edges over many further k-points): 21 s on 16 vCPUs (Intel Xeon).", "Together these used 9.3 vCPU-minutes."]}}